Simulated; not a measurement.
{"formula": "Pt5Ag3", "space_group": "Amm2", "property": "orbital make-up of the electronic states", "method": {"name": "r²SCAN, with Löwdin's projections of the states", "program": "our DFT code", "known_error": "In our tests on 61 crystals, our DFT code and VASP agreed within 0.05 eV on a centre and 1 point on a share nine times in ten, but another choice of orbitals often changes a share by 10 to 60% of itself, and typically moves a centre by 0.1 eV, or by 0.3 for an early metal's d and 0.7 for a metal's p."}, "notes": ["Our DFT code projects the states on free atoms' orbitals, made orthogonal by Löwdin's method, and our own script averages over energy, so counts and shares are approximate.", "A shell's centre is the mean energy of the middle 80% of its filled states, over all its element's atoms, and its marks are the means around their 10% and 90% points. Its count includes its share of the bonds, so a formally empty shell has one too.", "Energies are from the Fermi level, and states are counted down to −12 eV. A shell may have gaps between its marks, so its centre is a mean and needn't be a level. Weight in a distant band can pull a mark far out, and the centre too.", "Densities of states are of both spins, and are converged to about 5%, except beside narrow peaks and in dips. Those at the Fermi level are averaged over about 0.1 eV, so beside a steep edge they take in its tail.", "The rest of the states lies in shells that aren't named, such as most elements' outer s, or in no orbital, as between the atoms. Most metals' empty p shells aren't projected on, so their neighbours' counts and shares take in part of that weight.", "These states are calculated without spin–orbit coupling, which would split Pt 5d."], "structure": {"cell": {"a": 2.778, "b": 16.082, "c": 5.684}, "sites": [["Pt", "2a", 0, 0, 0], ["Pt", "4d", 0, 0.2472, 0.469], ["Pt", "4e", 0.5, 0.1298, 0.218], ["Ag", "2a", 0, 0, 0.4806], ["Ag", "4e", 0.5, 0.1226, 0.7272]], "relaxed_in": "r²SCAN", "starting_structure": "a calculated one from the Alexandria database"}, "values": {"filled_shells": {"Pt 5d": {"electrons_per_atom": 9.0, "centre_eV": -2.99, "lower_mark_eV": -5.7, "upper_mark_eV": -0.7}, "Ag 4d": {"electrons_per_atom": 9.8, "centre_eV": -4.45, "lower_mark_eV": -6.0, "upper_mark_eV": -2.3}}, "states_at_the_fermi_level_per_eV_per_atom": 0.84, "mean_states_per_eV_per_atom_in_ranges_from_the_fermi_level": {"−1.5 to 0 eV": 1.15, "−0.3 to 0 eV": 0.77, "0 to 0.3 eV": 0.68, "0 to 1.5 eV": 0.38}, "shares_at_the_fermi_level_percent": {"Pt 5d": 86, "Ag 4d": 4, "the rest": 10}, "states_at_the_fermi_level_per_eV_per_atom_of_its_element": {"Pt 5d": 1.16, "Ag 4d": 0.082}}, "ground_state": {"method": "r²SCAN", "program": "our DFT code", "energy_above_hull_meV_per_atom": 26, "magnetic_order": "none"}, "notes_on_the_results": {"notes": ["Within 1.5 eV of the Fermi level the density of states, per eV and atom and averaged over about 0.1 eV, is highest (1.63) at −0.90 eV. Within 1.5 eV of the Fermi level it is lowest (0.27) at the upper end of that range."]}, "run_times": {"this_property": ["Our DFT code, r²SCAN single point with density of states (8 atoms, 637 k-points, 3,456-point k-mesh for the density of states): 55 s on 16 vCPUs (AMD EPYC)."]}}